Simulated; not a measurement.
{"formula": "CaNi3", "space_group": "R-3m", "property": "magnetocrystalline anisotropy and orbital moments", "method": {"name": "r²SCAN with spin–orbit coupling, in the projected form, by second variation, summed by tetrahedra, without the spins' canting", "program": "dft", "known_error": "On 20 ferromagnetic metals in our tests, given their measured structures and orders, it had the measured easy direction for 16 and the anisotropy constant within a factor of two for 10, but another order can reverse its sign. r²SCAN has no unique form for spins that can tilt. On 60 random magnets with small cells, in the DFT code but with smearing, older PAW data and coarser k-meshes, the spin–orbit part in its multicollinear form, which we trust less, differed from the projected form's by a median of 21%, and had the other sign for 6."}, "notes": ["The anisotropy field is 2K/M, the magnetic hardness is √(K/μ₀M²), and the bound on the energy product is for a coercivity as large as that field.", "The anisotropy is for 0 K, and includes the dipolar energy. We haven't tested the orbital moments against measurements.", "An element's sites are numbered as they come in the structure.", "The remaining notes are on the crystal's structure and ground state.", "r²SCAN can give a metal moments that are too large, or that the real one lacks, and can choose the wrong order."], "structure": {"cell": {"a": 4.95, "c": 24.049}, "sites": [["Ca", "3a", 0, 0, 0], ["Ca", "6c", 0, 0, 0.1402], ["Ni", "3b", 0, 0, 0.5], ["Ni", "6c", 0, 0, 0.3322], ["Ni", "18h", 0.1654, 0.8346, 0.4137]], "relaxed_in": "r²SCAN", "starting_structure": "a calculated one from the Materials Project"}, "values": {"anisotropy_constant_MJ_per_m3": 0.24, "anisotropy_energy_meV_per_magnetic_atom": 0.028, "easy_axis": "c", "direction_is_clear_of_the_k_point_error": true, "anisotropy_field_T": 2.9, "magnetic_hardness_parameter": 2.61, "bound_on_the_energy_product_kJ_per_m3": 9, "spin_magnetisation_T": 0.21, "orbital_moments_μB": {"spins along c": {"Ni1": 0.023, "Ni2": 0.036, "Ni3": 0.034}, "spins along a": {"Ni1": 0.023, "Ni2": 0.042, "Ni3": 0.032}}}, "ground_state": {"method": "r²SCAN", "program": "dft", "energy_above_hull_meV_per_atom": 0, "magnetic_order": "ferromagnetic"}, "notes_on_the_results": {"notes": ["Spin–orbit coupling is added to the collinear state by second variation. In r²SCAN the spin moments within atomic spheres are Ca1 −0.04, Ca2 −0.06, Ni1 0.30, Ni2 0.50, Ni3 0.44 μB.", "The easy axis is c. Spins at right angles to it, along a, cost 0.0282 meV per magnetic atom more, so K = 0.239 MJ/m³, to within about 0.019 from the k-points and how they are summed.", "In meV per magnetic atom, the energy along a less that along c is made of +0.0236 from spin–orbit coupling in second variation with smearing, +0.0042 from removing the smearing and +0.0003 from the dipolar fields between the atoms (without a sample's shape). Half the change in each element's spin–orbit energy is Ca +0.0000, Ni +0.0229. That splits what two elements cause together equally between them, and would add up to the first part if second order were exact.", "Orbital moments are means over a site's atoms, projected on orthogonalised (Löwdin) atomic orbitals, in second variation, and positive where parallel to the atom's spin.", "The dipolar part is summed over the spin density of the run without spin–orbit coupling. It leaves out each atom's field on itself, taking an atom to be all the points that lie nearest to it.", "In its projected form, r²SCAN sees the spin density only along the direction that is being tested, so a tilt of the spins away from that direction has no exchange field. Symmetry lets the spins cant when they lie along some of these directions. The projected form leaves out the energy of that canting, which can exceed the whole anisotropy, and reverse its sign.", "The finest k-mesh has 2,048 points. The directions' energies are summed on it by tetrahedra, which have no smearing but converge more slowly with the k-mesh. The density, the spin and orbital moments and the elements' shares have a Gaussian smearing of 0.1 eV. The PAW data and the cutoff, of 528 eV, are the defaults of the DFT code."]}, "run_times": {"this_property": ["r²SCAN single point (12 atoms, 256 k-points, spin-polarised): 47 s on 4 vCPUs (Intel Xeon).", "NumPy and SciPy, dipolar sum over the spin density: 10 s on 4 vCPUs (Intel Xeon).", "r²SCAN single point with force-theorem magnetic anisotropy, continued from the converged state (12 atoms, 256 k-points, 2,048-point k-mesh for the non-self-consistent bands, spin-polarised): 8.9 min on 4 vCPUs (Intel Xeon).", "Together these used 40 vCPU-minutes."]}}